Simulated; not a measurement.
{"formula": "LaCrMoO6", "space_group": "P-31c", "property": "Bader charges", "method": {"name": "r²SCAN+U (U = 1 eV on Cr and 2.7 eV on Mo), with Bader's analysis of the density", "program": "our DFT code", "known_error": "In our tests on over 100 crystals, our DFT code's and VASP's mean charges of an element differed by 0.01 e in the median, and by about 0.3 e at most, in perchlorates, where our DFT code's match a calculation with all the electrons."}, "notes": ["A Bader charge is not an oxidation state: in a salt it's usually smaller, and in an alloy it also counts how the atoms share the space.", "Our own script averages the atoms' charges, and gives any maximum of the density on a bond between two like atoms of a non-metal or metalloid to those atoms.", "The remaining notes are on the crystal's structure and ground state.", "In our tests on oxides, the gap in r²SCAN with a U missed measured ones by 0.5 eV on average, and was about as often too wide as too narrow.", "r²SCAN+U can choose the wrong magnetic order, or give one to a crystal that really has none."], "caution": "The crystal's structure or ground state is in some doubt; see the notes after the results.", "structure": {"cell": {"a": 5.152, "c": 10.308}, "sites": [["La", "2b", 0, 0, 0], ["Cr", "2c", "1/3", "2/3", 0.25], ["Mo", "2d", "2/3", "1/3", 0.25], ["O", "12i", 0.0083, 0.3792, 0.6456]], "relaxed_in": "r²SCAN+U (U = 1 eV on Cr and 2.7 eV on Mo)", "starting_structure": "a calculated one from the Open Quantum Materials Database"}, "values": {"mean_charges_e": {"La": 2.31, "Cr": 1.89, "Mo": 2.92, "O": -1.19}, "mean_basin_volumes_Å3": {"La": 19.1, "Cr": 7.6, "Mo": 8.3, "O": 13.9}}, "ground_state": {"method": "r²SCAN+U", "program": "our DFT code", "energy_above_hull_meV_per_atom": 51, "magnetic_order": "ferromagnetic", "kind_of_order_is_decided_in_this_method": false}, "notes_on_the_results": {"notes": ["The remaining notes are on the crystal's structure and ground state.", "The magnetic order is undecided, since the lowest states are too close to rank with confidence.", "The gap depends on the order: in r²SCAN+U and on the same k-points, another state, with opposed spins and no net moment, has a gap that is 0.13 eV wider."]}, "run_times": {"this_property": ["Our DFT code, r²SCAN+U single point with Bader charges (18 atoms, 196 k-points, spin-polarised): 20 s on 16 vCPUs (AMD EPYC)."]}}